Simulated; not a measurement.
{"formula": "FrIrF6", "space_group": "C2/m", "property": "orbital make-up of the electronic states", "method": {"name": "r²SCAN, with Löwdin's projections of the states", "program": "our DFT code", "known_error": "In our tests on 61 crystals, our DFT code and VASP agreed within 0.05 eV on a centre and 1 point on a share nine times in ten, but another choice of orbitals often changes a share by 10 to 60% of itself, and typically moves a centre by 0.1 eV, or by 0.3 for an early metal's d and 0.7 for a metal's p."}, "notes": ["Our DFT code projects the states on free atoms' orbitals, made orthogonal by Löwdin's method, and our own script averages over energy, so counts and shares are approximate.", "A shell's centre is the mean energy of the middle 80% of its filled states, over all its element's atoms, and its marks are the means around their 10% and 90% points. Its count includes its share of the bonds, so a formally empty shell has one too.", "What a shell has below the lowest energy that is counted, as in the 2s bands of N, O and F, is left out, so its count can be short.", "Energies are from the valence-band top, and states are counted down to −12 eV. A shell may have gaps between its marks, so its centre is a mean and needn't be a level. Weight in a distant band can pull a mark far out, and the centre too.", "The shares of the highest filled and the lowest empty state are means over any states that are degenerate with them. Those within 0.3 eV can differ, since a flatter band nearby can outweigh that state.", "The rest of the states lies in shells that aren't named, such as most elements' outer s, or in no orbital, as between the atoms. Most metals' empty p shells aren't projected on, so their neighbours' counts and shares take in part of that weight.", "These states are calculated without spin–orbit coupling, which would split Ir 5d.", "The remaining notes are on the crystal's structure and ground state.", "Nearly all the compounds of Fr from which the hull is built are copies of like elements' compounds, so a missing competing phase is likelier than usual.", "The magnetic orders were compared without spin–orbit coupling, which is strong on Ir, and can change which is lowest.", "r²SCAN can choose the wrong magnetic order, or give one to a crystal that really has none."], "caution": "The crystal's structure or ground state is in some doubt; see the notes after the results.", "values": {"filled_shells": {"Ir 5d": {"electrons_per_atom": 6.0, "centre_eV": -4.87, "lower_mark_eV": -7.5, "upper_mark_eV": -0.3}, "F 2p": {"electrons_per_atom": 5.5, "centre_eV": -4.26, "lower_mark_eV": -6.8, "upper_mark_eV": -2.6}}, "shares_within_0.3_eV_of_the_valence_band_top_percent": {"Ir 5d": 57, "F 2p": 41, "the rest": 2}, "shares_within_0.3_eV_of_the_conduction_band_bottom_percent": {"Ir 5d": 62, "F 2p": 36, "the rest": 2}, "shares_of_the_highest_filled_state_percent": {"Ir 5d": 56, "F 2p": 42, "the rest": 2}, "shares_of_the_lowest_empty_state_percent": {"Ir 5d": 62, "F 2p": 36, "the rest": 2}}, "structure": {"cell": {"a": 10.388, "b": 5.666, "c": 6.453, "beta": 124.61}, "sites": [["Fr", "2a", 0, 0, 0], ["Ir", "2d", 0, 0.5, 0.5], ["F", "4i", 0.4113, 0, 0.6903], ["F", "8j", 0.1453, 0.2694, 0.7163]], "relaxed_in": "r²SCAN", "starting_structure": "a guess, made by putting other elements into another crystal's structure, with its cell estimated from like compounds, by learned potentials and a fit to DFT's volumes"}, "ground_state": {"method": "r²SCAN", "program": "our DFT code", "energy_above_hull_meV_per_atom": 0, "magnetic_order": "antiferromagnetic"}, "notes_on_the_results": {"notes": ["The remaining notes are on the crystal's structure and ground state.", "The crystal's relaxation began in space group R-3m with 8 atoms in the primitive cell, and didn't keep that symmetry.", "Without a U, the gap in r²SCAN of a compound with moments on an open d shell can be several times too narrow.", "By the formula's charges, its Ir has four 5d electrons, and in an octahedron spin–orbit coupling usually leaves such an ion with no moment (J = 0). So the real crystal may well have no moments on Ir, and no order of them. In our tests K₂OsBr₆ and Ba₂YIrO₆ kept their moments even with the coupling, though both are really non-magnetic (Warzanowski et al., doi:10.1103/PhysRevB.108.125120, 2023; and Hammerath et al., arXiv:1707.06027, 2017)."]}, "run_times": {"this_property": ["Our DFT code, r²SCAN single point with density of states (16 atoms, 100 k-points, 630-point k-mesh for the density of states, spin-polarised): 79 s on 16 vCPUs (Intel Xeon)."]}}